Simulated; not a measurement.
{"series": "Crystals in Fd-3m with 2 Y and 4 X in the primitive cell: Hall coefficients", "what_changes": "the element X, and at times its site or the structure's type", "about": "These values are gathered from the members' own records, and the series may have further members that aren't given here. A pair of members is compared in the methods that have both. The methods disagree on it if two put it in opposite orders, each by more than any stated margin, and it's otherwise too close to tell if one is within that margin. Signs are counted likewise. A percentage is null where the mean size is within the margin. Agreement between methods doesn't show that they're right.", "quantities": [{"quantity": "the mean weak-field Hall coefficient at 295 K, for equal mean free paths, in 1e-10 m³/C", "methods_and_checks": ["Plane-wave PAW DFT, on perfect crystals at zero pressure, some of which may really be disordered, or stable only at another pressure or temperature. The main method is r²SCAN. Every method takes the main one's 0 K lattice. The transport is semiclassical, and the scattering isn't calculated: all states are assumed to have equal paths. The mean is a third of the Hall tensor's trace, and is negative for electrons. Our Hall coefficients missed their lab check, which was fixed beforehand for equal paths. In 15 nonmagnetic compounds at room temperature, two of them silicides and none an aluminide, the main method's differed from the measured ones by a median 59%, with one sign wrong, and 5 of 14 elements' signs were wrong too. For equal times the compounds' differed by 57%, with no sign wrong. With the phonons' own scattering they differed by 39%, with no sign wrong, in the 14 that gave a value. Most of the measurements are of films or were read off figures, and three doubtful ones were left out. Other studies of three of our worst misses, which we looked for only afterwards, differ from those used by up to tenfold and lie nearer to ours, so these figures may overstate our errors up to twofold."], "members": [{"member": "Al2Y (Fd-3m)", "note": "In HSE06 the program warned of a possible lower state, with a gap or unpaired spins, though true metals can get that warning too. None was searched for.", "r²SCAN": 2.22, "PBEsol": 2.16, "LAK": 3.03, "HSE06": 2.53, "r²SCAN with spin–orbit coupling": 2.22}, {"member": "YNi2 (Fd-3m)", "note": "In HSE06 the program warned of a possible lower state, with a gap or unpaired spins, though true metals can get that warning too. None was searched for. The mean Hall coefficient's sign depends on the scattering: r²SCAN's for equal paths is the opposite of that for equal times, and so may be wrong. In r²SCAN its bands' parts of the mean Hall coefficient for equal paths nearly cancel, so unequal scattering could change even its sign.", "r²SCAN": -1.56, "PBEsol": -2.08, "LAK": 1.89, "HSE06": -4.35, "r²SCAN with spin–orbit coupling": -1.2}, {"member": "YRh2 (Fd-3m)", "note": "In HSE06 the program warned of a possible lower state, with a gap or unpaired spins, though true metals can get that warning too. None was searched for.", "r²SCAN": 2.28, "PBEsol": 2.58, "LAK": 2.28, "HSE06": 1.45, "r²SCAN with spin–orbit coupling": 2.33}, {"member": "YIr2 (Fd-3m)", "note": "In HSE06 the program warned of a possible lower state, with a gap or unpaired spins, though true metals can get that warning too. None was searched for. The mean Hall coefficient's sign depends on the scattering: r²SCAN's for equal paths is the opposite of that for equal times, and so may be wrong.", "r²SCAN": 6.39, "PBEsol": 5.42, "LAK": 6.21, "HSE06": 6.19, "r²SCAN with spin–orbit coupling": -0.202}, {"member": "YPt2 (Fd-3m)", "note": "In HSE06 the program warned of a possible lower state, with a gap or unpaired spins, though true metals can get that warning too. None was searched for. In r²SCAN its bands' parts of the mean Hall coefficient for equal paths nearly cancel, so unequal scattering could change even its sign.", "r²SCAN": 2.57, "PBEsol": 2.62, "LAK": 2.46, "HSE06": 2.77, "r²SCAN with spin–orbit coupling": 4.21}], "agreement": {"margin": 0.05, "all methods": {"on_each_member's_sign": {"agree": 3, "disagree": 2}, "on_each_pair's_order": {"agree": 4, "disagree": 5, "too_close_to_tell": 1}}, "PBEsol against r²SCAN": {"on_each_member's_sign": {"agree": 5, "disagree": 0}, "on_each_pair's_order": {"agree": 9, "disagree": 0, "too_close_to_tell": 1}, "mean_difference": -0.24, "mean_absolute_difference_as_percent_of_the_mean_size": 12.6, "mean_absolute_difference_in_changes_between_members_as_percent_of_their_mean_size": 19.1}, "LAK against r²SCAN": {"on_each_member's_sign": {"agree": 4, "disagree": 1}, "on_each_pair's_order": {"agree": 8, "disagree": 2}, "mean_difference": 0.794, "mean_absolute_difference_as_percent_of_the_mean_size": 30.3, "mean_absolute_difference_in_changes_between_members_as_percent_of_their_mean_size": 50.3}, "HSE06 against r²SCAN": {"on_each_member's_sign": {"agree": 5, "disagree": 0}, "on_each_pair's_order": {"agree": 9, "disagree": 1}, "mean_difference": -0.662, "mean_absolute_difference_as_percent_of_the_mean_size": 28.8, "mean_absolute_difference_in_changes_between_members_as_percent_of_their_mean_size": 44.5}, "r²SCAN with spin–orbit coupling against r²SCAN": {"on_each_member's_sign": {"agree": 4, "disagree": 1}, "on_each_pair's_order": {"agree": 7, "disagree": 3}, "mean_difference": -0.908, "mean_absolute_difference_as_percent_of_the_mean_size": 57.5, "mean_absolute_difference_in_changes_between_members_as_percent_of_their_mean_size": 103.5}}}, {"quantity": "the mean weak-field Hall coefficient at 295 K, for equal relaxation times, in 1e-10 m³/C", "methods_and_checks": ["Plane-wave PAW DFT, on perfect crystals at zero pressure, some of which may really be disordered, or stable only at another pressure or temperature. The main method is r²SCAN. Every method takes the main one's 0 K lattice. The transport is semiclassical, and the scattering isn't calculated: all states are assumed to have equal times. The mean is a third of the Hall tensor's trace, and is negative for electrons. Our Hall coefficients missed their lab check, which was fixed beforehand for equal paths. In 15 nonmagnetic compounds at room temperature, two of them silicides and none an aluminide, the main method's differed from the measured ones by a median 59%, with one sign wrong, and 5 of 14 elements' signs were wrong too. For equal times the compounds' differed by 57%, with no sign wrong. With the phonons' own scattering they differed by 39%, with no sign wrong, in the 14 that gave a value. Most of the measurements are of films or were read off figures, and three doubtful ones were left out. Other studies of three of our worst misses, which we looked for only afterwards, differ from those used by up to tenfold and lie nearer to ours, so these figures may overstate our errors up to twofold."], "members": [{"member": "Al2Y (Fd-3m)", "note": "In HSE06 the program warned of a possible lower state, with a gap or unpaired spins, though true metals can get that warning too. None was searched for.", "r²SCAN": 2.84, "PBEsol": 3.3, "LAK": 2.68, "HSE06": 3.22, "r²SCAN with spin–orbit coupling": 2.88}, {"member": "YNi2 (Fd-3m)", "note": "In HSE06 the program warned of a possible lower state, with a gap or unpaired spins, though true metals can get that warning too. None was searched for. The mean Hall coefficient's sign depends on the scattering: r²SCAN's for equal paths is the opposite of that for equal times, and so may be wrong. In r²SCAN its bands' parts of the mean Hall coefficient for equal paths nearly cancel, so unequal scattering could change even its sign.", "r²SCAN": 2.87, "PBEsol": 2.76, "LAK": 3.89, "HSE06": 1.12, "r²SCAN with spin–orbit coupling": 3.13}, {"member": "YRh2 (Fd-3m)", "note": "In HSE06 the program warned of a possible lower state, with a gap or unpaired spins, though true metals can get that warning too. None was searched for.", "r²SCAN": 0.942, "PBEsol": 1.41, "LAK": 0.976, "HSE06": -0.399, "r²SCAN with spin–orbit coupling": 1.4}, {"member": "YIr2 (Fd-3m)", "note": "In HSE06 the program warned of a possible lower state, with a gap or unpaired spins, though true metals can get that warning too. None was searched for. The mean Hall coefficient's sign depends on the scattering: r²SCAN's for equal paths is the opposite of that for equal times, and so may be wrong.", "r²SCAN": -1.24, "PBEsol": -3.14, "LAK": -2.27, "HSE06": -2.12, "r²SCAN with spin–orbit coupling": -15.9}, {"member": "YPt2 (Fd-3m)", "note": "In HSE06 the program warned of a possible lower state, with a gap or unpaired spins, though true metals can get that warning too. None was searched for. In r²SCAN its bands' parts of the mean Hall coefficient for equal paths nearly cancel, so unequal scattering could change even its sign.", "r²SCAN": 7.96, "PBEsol": 7.8, "LAK": 7.78, "HSE06": 7.27, "r²SCAN with spin–orbit coupling": 13.7}], "agreement": {"margin": 0.05, "all methods": {"on_each_member's_sign": {"agree": 4, "disagree": 1}, "on_each_pair's_order": {"agree": 9, "disagree": 1}}, "PBEsol against r²SCAN": {"on_each_member's_sign": {"agree": 5, "disagree": 0}, "on_each_pair's_order": {"agree": 9, "disagree": 0, "too_close_to_tell": 1}, "mean_difference": -0.248, "mean_absolute_difference_as_percent_of_the_mean_size": 19.5, "mean_absolute_difference_in_changes_between_members_as_percent_of_their_mean_size": 26.3}, "LAK against r²SCAN": {"on_each_member's_sign": {"agree": 5, "disagree": 0}, "on_each_pair's_order": {"agree": 9, "disagree": 0, "too_close_to_tell": 1}, "mean_difference": -0.0632, "mean_absolute_difference_as_percent_of_the_mean_size": 15.3, "mean_absolute_difference_in_changes_between_members_as_percent_of_their_mean_size": 21.2}, "HSE06 against r²SCAN": {"on_each_member's_sign": {"agree": 4, "disagree": 1}, "on_each_pair's_order": {"agree": 9, "disagree": 0, "too_close_to_tell": 1}, "mean_difference": -0.856, "mean_absolute_difference_as_percent_of_the_mean_size": 31.8, "mean_absolute_difference_in_changes_between_members_as_percent_of_their_mean_size": 24.2}, "r²SCAN with spin–orbit coupling against r²SCAN": {"on_each_member's_sign": {"agree": 5, "disagree": 0}, "on_each_pair's_order": {"agree": 9, "disagree": 0, "too_close_to_tell": 1}, "mean_difference": -1.63, "mean_absolute_difference_as_percent_of_the_mean_size": 133.5, "mean_absolute_difference_in_changes_between_members_as_percent_of_their_mean_size": 202.8}}}, {"quantity": "the transverse magnetoresistance at 295 K, in 10 T and for a path of 10 nm, in %", "methods_and_checks": ["Plane-wave PAW DFT, on perfect crystals at zero pressure, some of which may really be disordered, or stable only at another pressure or temperature. The main method is r²SCAN. Every method takes the main one's 0 K lattice. The transport is semiclassical, and the scattering isn't calculated: all states are assumed to have equal paths. It's a mean over three axes at right angles, and has no lab check."], "members": [{"member": "Al2Y (Fd-3m)", "note": "In HSE06 the program warned of a possible lower state, with a gap or unpaired spins, though true metals can get that warning too. None was searched for.", "r²SCAN": 2.0, "PBEsol": 1.8, "LAK": 2.2, "HSE06": 2.0, "r²SCAN with spin–orbit coupling": 2.0}, {"member": "YNi2 (Fd-3m)", "note": "In HSE06 the program warned of a possible lower state, with a gap or unpaired spins, though true metals can get that warning too. None was searched for.", "r²SCAN": 3.4, "PBEsol": 3.1, "LAK": 2.7, "HSE06": 3.6, "r²SCAN with spin–orbit coupling": 3.2}, {"member": "YRh2 (Fd-3m)", "note": "In HSE06 the program warned of a possible lower state, with a gap or unpaired spins, though true metals can get that warning too. None was searched for.", "r²SCAN": 2.6, "PBEsol": 2.7, "LAK": 2.6, "HSE06": 2.5, "r²SCAN with spin–orbit coupling": 2.1}, {"member": "YIr2 (Fd-3m)", "note": "In HSE06 the program warned of a possible lower state, with a gap or unpaired spins, though true metals can get that warning too. None was searched for.", "r²SCAN": 4.7, "PBEsol": 4.8, "LAK": 4.5, "HSE06": 4.6, "r²SCAN with spin–orbit coupling": 2.3}, {"member": "YPt2 (Fd-3m)", "note": "In HSE06 the program warned of a possible lower state, with a gap or unpaired spins, though true metals can get that warning too. None was searched for.", "r²SCAN": 1.4, "PBEsol": 1.3, "LAK": 1.4, "HSE06": 1.2, "r²SCAN with spin–orbit coupling": 1.5}], "agreement": {"margin": 0.01, "all methods": {"on_each_member's_sign": {"agree": 5, "disagree": 0}, "on_each_pair's_order": {"agree": 9, "disagree": 1}}, "PBEsol against r²SCAN": {"on_each_member's_sign": {"agree": 5, "disagree": 0}, "on_each_pair's_order": {"agree": 10, "disagree": 0}, "mean_difference": -0.08, "mean_absolute_difference_as_percent_of_the_mean_size": 5.7, "mean_absolute_difference_in_changes_between_members_as_percent_of_their_mean_size": 13.7}, "LAK against r²SCAN": {"on_each_member's_sign": {"agree": 5, "disagree": 0}, "on_each_pair's_order": {"agree": 10, "disagree": 0}, "mean_difference": -0.14, "mean_absolute_difference_as_percent_of_the_mean_size": 7.8, "mean_absolute_difference_in_changes_between_members_as_percent_of_their_mean_size": 25.0}, "HSE06 against r²SCAN": {"on_each_member's_sign": {"agree": 5, "disagree": 0}, "on_each_pair's_order": {"agree": 10, "disagree": 0}, "mean_difference": -0.04, "mean_absolute_difference_as_percent_of_the_mean_size": 4.3, "mean_absolute_difference_in_changes_between_members_as_percent_of_their_mean_size": 11.3}, "r²SCAN with spin–orbit coupling against r²SCAN": {"on_each_member's_sign": {"agree": 5, "disagree": 0}, "on_each_pair's_order": {"agree": 9, "disagree": 1}, "mean_difference": -0.6, "mean_absolute_difference_as_percent_of_the_mean_size": 22.7, "mean_absolute_difference_in_changes_between_members_as_percent_of_their_mean_size": 68.8}}}]}